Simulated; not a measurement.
{"formula": "SrZnSn(PO4)2", "space_group": "P-1", "property": "large polarons", "method": {"name": "r²SCAN, by Fröhlich's model and Feynman's solution of it, from the band masses, the Born charges and the vibrations at Γ", "program": "dft", "known_error": "In our tests on six simple semiconductors and halides, the electrons' coupling lay within 20% of the value that follows from measurements in five (listed by Devreese, arXiv:cond-mat/0004497) and was half of it in CuCl (whose measured phonon we took from memory), and holes, edges of d or f bands and compounds of Pb, Bi or Po weren't tested."}, "notes": ["Spin–orbit coupling is left out. Where an edge is made of the levels of Sn, other than s levels, it can change that carrier's mass severalfold, and the other values change with the mass.", "Masses are in electron masses, at the polar phonons' energy from each band edge, and α is the Fröhlich coupling. The model leaves out short-range forces, which can trap a carrier whatever its α.", "Here k is in the reciprocal vectors of the cell that is given.", "The remaining notes are on the crystal's structure and ground state.", "The gap in r²SCAN is typically 20 to 30% too narrow, by our tests."], "values": {"electron_frohlich_coupling": 8.15, "electron_polaron_binding_meV": null, "electron_polaron_mass_m_e": null, "hole_frohlich_coupling": 10.6, "hole_polaron_binding_meV": null, "hole_polaron_mass_m_e": null, "mean_longitudinal_polar_phonon_meV": 47}, "structure": {"cell": {"a": 5.343, "b": 8.291, "c": 9.474, "alpha": 109.89, "beta": 106.34, "gamma": 93.36}, "sites": [["Sr", "2i", 0.1144, 0.2622, 0.5089], ["Zn", "2i", 0.399, 0.6959, 0.8895], ["Sn", "2i", 0.0083, 0.8383, 0.1144], ["P", "2i", 0.1807, 0.5184, 0.245], ["P", "2i", 0.4513, 0.9776, 0.7365], ["O", "2i", 0.0516, 0.6052, 0.9014], ["O", "2i", 0.1328, 0.7083, 0.2697], ["O", "2i", 0.1704, 0.4918, 0.3937], ["O", "2i", 0.2441, 0.0419, 0.6331], ["O", "2i", 0.3048, 0.8215, 0.7501], ["O", "2i", 0.3061, 0.0676, 0.3169], ["O", "2i", 0.4473, 0.4982, 0.2125], ["O", "2i", 0.4055, 0.8735, 0.0958]], "relaxed_in": "r²SCAN", "starting_structure": "a calculated one from the Alexandria database"}, "ground_state": {"method": "r²SCAN", "program": "dft", "energy_above_hull_meV_per_atom": 38, "magnetic_order": "none"}, "notes_on_the_results": {"notes": ["ε∞ is 3.08 and ε₀ is 9.22, and 1/ε∞ − 1/ε₀, as a mean over directions, is 0.214. The longitudinal polar modes that screen most lie between 18 and 143 meV. One mean stands for them only roughly.", "Electrons, at the zone-boundary point k = (0.5, −0.5, 0): the conductivity mass is 2.3, and α uses ⟨√m⟩² = 4.3. Summed over the polar modes, α is 8.15, and with a mean phonon of 47 meV the length √(ħ/2mω) is 4.4 Å. The polaron is bound by 464 meV, and its mass is 300. With the band's anisotropy, the coupling adds to the polaron's mass, to first order, as α = 14.65 would in a round band. By direction and band, the masses run from about 0.66 to 33 or more, so one mass stands for them only roughly. The polaron's binding and mass count as no value, since so strongly coupled a carrier may well trap itself and hop, which a large polaron's model doesn't describe. Many carriers would lie further from the edge than the band was followed, so the conductivity mass and the polaron's mass are rough. Another valley at a point near k = (0.01, 0.15, 0.21), 0.11 eV further from the gap, is left out.", "Holes, at the zone-boundary point k = (0.5, −0.5, 0): the conductivity mass is 3.8, and α uses ⟨√m⟩² = 7.2. Summed over the polar modes, α is 10.59, and with a mean phonon of 47 meV the length √(ħ/2mω) is 3.4 Å. The polaron is bound by 687 meV, and its mass is 1800. With the band's anisotropy, the coupling adds to the polaron's mass, to first order, as α = 18.59 would in a round band. By direction and band, the masses run from about 1.3 to 110 or more, so one mass stands for them only roughly. The polaron's binding and mass count as no value, since so strongly coupled a carrier may well trap itself and hop, which a large polaron's model doesn't describe. Many carriers would lie further from the edge than the band was followed, so the conductivity mass and the polaron's mass are rough.", "Each band within 0.12 eV of an edge is calculated out to 0.4 Å⁻¹ from it, and interpolated smoothly between the calculated directions. The conductivity mass is from the carriers' mean squared speed in those bands, by Boltzmann's weights. Their kT is set to two fifths of the phonons' energy, so that a parabolic band's current would be carried at that energy.", "For the coupling and the range of masses, a band is taken as a parabola in each direction, which understates α and the polaron's mass where it flattens further out. Where it doesn't reach the phonons' energy, the parabola is fitted where it comes nearest to that, and is rough. In the coupling, a split-off band counts by its Boltzmann factor at 300 K, or is left out if it's over 0.04 eV away and flat in some direction. A polaron's mass is the conductivity mass times the factor that Feynman's whole solution gives for the ellipsoid that best fits its band."]}, "run_times": {"this_property": ["r²SCAN DFPT Γ-point phonons, permittivity and Born charges with their ground state (26 atoms, 36 k-points, further k-points of its own for the field's response): 1.9 min on 16 vCPUs (Intel Xeon).", "r²SCAN single point with band energies, 4 runs (26 atoms, 36 k-points): from 12 s (bands at 15 k-points) to 30 s (bands at 189 k-points) on 16 vCPUs (Intel Xeon), summing to 71 s.", "Together these used 49 vCPU-minutes."]}}